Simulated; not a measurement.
{"formula": "Cu2GeTe2S", "space_group": "Imm2", "property": "relaxed structure and formation energy", "method": {"name": "r²SCAN", "program": "dft", "known_error": "On compounds other than oxides and halides in our tests, it missed measured formation enthalpies by 0.06 eV per atom and volumes by 1.6% on average. Its competing phases and elements may have used one too. Put on one zero, their energies agreed within 0.13 meV per atom in nine of ten, but about one magnetic run in fifty ended in another state."}, "notes": ["A learned potential took the relaxation's first steps, and DFT finished it. No distortion of lower symmetry was looked for, except any that an order of spins or orbitals brings, so the crystal may be unstable against one.", "The values with spin–orbit coupling rest on a further run, with no atom moved. All the others leave it out.", "The hull is built from a list of measured and predicted phases of these elements, in the same method. Most of those were relaxed by a learned potential and then loosely by DFT, which in a few left the potential's cell as it was.", "In our tests the cohesive energies of 22 transition metals missed by 0.4 eV per atom on average, and a compound carries its elements' errors in proportion.", "The states at the Fermi level are averaged over about 0.1 eV.", "The formation energy is relative to fcc Cu, diamond Ge, trigonal Te and orthorhombic S₈.", "Our list of phases has no other structure of this formula, so none was compared.", "r²SCAN puts Cu's and Ag's filled d levels too high, so such a compound's gap is typically 0.6 to 1.1 eV too narrow, and can close."], "values": {"formation_energy_eV_per_atom": -0.171, "energy_above_hull_meV_per_atom": 57, "cohesive_energy_eV_per_atom": 3.36, "band_gap_eV": 0.0, "states_at_fermi_level_per_eV_per_atom": 0.22, "unenhanced_sommerfeld_coefficient_mJ_per_K2_per_mol_of_atoms": 0.51, "density_g_per_cm3": 5.67, "volume_Å3_per_atom": 23.76, "magnetic_order": "none", "formation_energy_with_spin_orbit_eV_per_atom": -0.168, "band_gap_with_spin_orbit_eV": 0.0, "states_at_fermi_level_with_spin_orbit_per_eV_per_atom": 0.19, "dimensions_of_bonding": 3, "is_polar": true, "nearest_neighbours_Å": {"Cu–S": 2.26, "Ge–S": 2.43, "Cu–Te": 2.55}, "neighbours": {"Cu": "1 S at 2.26 Å and 3 Te (2 at 2.55 and 1 at 2.57 Å) [CuSTe₃ tetrahedron, angles 102 to 114°]", "Ge": "2 S at 2.43 Å and 2 Te at 2.61 Å [GeS₂Te₂ tetrahedron, angles 106 to 117°]", "Te": "3 Cu (2 at 2.55 and 1 at 2.57 Å) and 1 Ge at 2.61 Å", "S": "2 Cu at 2.26 Å and 2 Ge at 2.43 Å"}, "shortest_distances_of_other_pairs_Å": {"Cu–Cu": 3.69, "Cu–Ge": 3.79}, "lowest_mixture_of_other_formulas": [{"formula": "Cu5Ge2Te7", "space_group": "C2", "share_of_atoms": 0.6, "formation_energy_eV_per_atom": -0.136, "structure_is_by_analogy": true}, {"formula": "Cu5Ge2S7", "space_group": "C2", "share_of_atoms": 0.333, "formation_energy_eV_per_atom": -0.427, "structure_is_by_analogy": true}, {"formula": "GeTe", "space_group": "R-3m", "share_of_atoms": 0.067, "formation_energy_eV_per_atom": -0.066, "structure_is_from": "Alexandria"}], "energy_above_that_mixture_meV_per_atom": 57}, "structure": {"cell": {"a": 4.16, "b": 12.259, "c": 5.592}, "sites": [["Cu", "4d", 0, 0.3495, 0], ["Ge", "2a", 0, 0, 0.0404], ["Te", "4d", 0, 0.1705, 0.7596], ["S", "2b", 0, 0.5, 0.7664]], "relaxed_in": "r²SCAN", "before_relaxation": {"source": "a calculated one from the Open Quantum Materials Database", "space_group": "Imm2", "cell": {"a": 4.22, "b": 12.4, "c": 5.639}, "sites": [["Cu", "4d", 0, 0.3486, 0], ["Ge", "2a", 0, 0, 0.0448], ["Te", "4d", 0, 0.1704, 0.7584], ["S", "2b", 0, 0.5, 0.7693]]}}, "notes_on_the_results": {"notes": ["No lower state came from starting with parallel spins.", "It has no gap, as the valence and conduction bands overlap, by at least 0.54 eV.", "With spin–orbit coupling it has no gap, as the valence and conduction bands overlap by at least 0.52 eV. Without it there is none, as they overlap by at least 0.54 eV. The two overlaps come from different k-points, so a change in them needn't all be the coupling's."]}, "run_times": {"relaxation_and_ground_state": ["The learned potential PET-MAD, first guess at the structure, which DFT may not use (6 atoms): 12 s on 4 vCPUs (Intel Xeon).", "r²SCAN single point, 5 runs (6 atoms): from 6 s (240 k-points, light settings) to 26 s (240 k-points, spin-polarised, light settings) on 4 vCPUs (Intel Xeon), summing to 91 s.", "r²SCAN relaxation, 2 runs (6 atoms): 45 s (243 k-points, 6 steps) and 46 s (576 k-points, 5 steps) on 4 vCPUs (Intel Xeon).", "r²SCAN single point with band energies, 3 runs (6 atoms, 320 k-points): from 11 s (bands at 33 k-points) to 39 s (bands at 249 k-points) on 4 vCPUs (Intel Xeon), summing to 70 s.", "r²SCAN single point with band energies (6 atoms, 320 k-points, bands at 917 k-points): 4 s on one H100 GPU.", "r²SCAN single point with density of states (6 atoms, 144 k-points, 1,152-point k-mesh for the density of states): 21 s on 4 vCPUs (Intel Xeon 6975P-C).", "r²SCAN+SOC single point with density of states (6 atoms, 144 k-points, 1,152-point k-mesh for the density of states): 4 s on one H100 GPU.", "r²SCAN+SOC single point with band energies (6 atoms, 144 k-points, bands at 13 k-points): 36 s on 4 vCPUs (Intel Xeon 6975P-C).", "Together these used 21 vCPU-minutes and 7 s of an H100."]}}